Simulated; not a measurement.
{"formula": "Mn3Ga", "space_group": "Fm-3m", "property": "plasma frequency and Fermi velocity", "method": {"name": "r²SCAN", "program": "The DFT code and BoltzTraP2 26.3.1", "known_error": "In our tests on 28 metals, its plasma frequencies missed the measured ones by 13% in the median and were mostly too high, most of all in the magnets Fe and FeSn, at 1.7 and 2.6 times the measured."}, "notes": ["BoltzTraP2 interpolated the bands from 120 irreducible k-points. The sums over the Fermi surface are at 300 K, without spin–orbit coupling. The plasma frequency is Drude's, unscreened. All electrons are taken to have one mean free path λ, which isn't calculated. Correlations that make electrons heavier are left out.", "These are the figures of the magnetic order that is given, and can change much with that order.", "The remaining notes are on the crystal's structure and ground state.", "r²SCAN can give a metal moments that are too large, or that the real one lacks, and can choose the wrong order.", "r²SCAN's large moments on Mn made several metals' volumes over 5% too large in our tests."], "caution": "The crystal's structure or ground state is in some doubt; see the notes after the results.", "structure": {"cell": {"a": 6.157}, "sites": [["Mn", "4a", 0, 0, 0], ["Mn", "8c", 0.25, 0.25, 0.25], ["Ga", "4b", 0.5, 0.5, 0.5]], "relaxed_in": "r²SCAN", "starting_structure": "a calculated one from the Materials Project"}, "values": {"plasma_frequency_eV": 4.5, "rms_fermi_velocity_1e5_m_per_s": 4.44, "resistivity_times_mean_free_path_1e-16_ohm_m2": 11.2, "spin_polarisation_of_current_percent": 3}, "ground_state": {"method": "r²SCAN", "program": "dft", "energy_above_hull_meV_per_atom": 15, "magnetic_order": "ferrimagnetic"}, "notes_on_the_results": {"notes": ["The mean plasma frequency is 3.22 eV for the majority spin and 3.14 eV for the minority spin, which add in squares. In these sums the two spins have 0.28 and 0.29 states per eV and atom, with root-mean-square velocities of 4.52 and 4.37 × 10⁵ m/s. With one relaxation time, the current's spin polarisation is 3%, in favour of the majority spin.", "The remaining notes are on the crystal's structure and ground state.", "The crystal lies 15 meV per atom above another structure of this formula, one from the Materials Project in space group I4/mmm."]}, "run_times": {"this_property": ["r²SCAN single point with band energies, 3 runs (4 atoms, 15×15×15 k-mesh, spin-polarised): from 13 s (bands at 56 k-points) to 15 s (bands at 120 k-points) on 4 vCPUs (AMD EPYC), summing to 41 s.", "BoltzTraP2, band interpolation and Boltzmann transport, 2 runs (4 atoms, 7 bands): 13 s (56 irreducible k-points) and 14 s (120 irreducible k-points) on 4 vCPUs (AMD EPYC).", "Together these used 4.5 vCPU-minutes."]}}